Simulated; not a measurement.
{"formula": "Y2Co2IrB6", "space_group": "Cmmm", "property": "orbital make-up of the electronic states", "method": {"name": "r²SCAN, with Löwdin's projections of the states", "program": "our DFT code", "known_error": "In our tests on 61 crystals, our DFT code and VASP agreed within 0.05 eV on a centre and 1 point on a share nine times in ten, but another choice of orbitals often changes a share by 10 to 60% of itself, and typically moves a centre by 0.1 eV, or by 0.3 for an early metal's d and 0.7 for a metal's p."}, "notes": ["Our DFT code projects the states on free atoms' orbitals, made orthogonal by Löwdin's method, and our own script averages over energy, so counts and shares are approximate.", "A shell's centre is the mean energy of the middle 80% of its filled states, over all its element's atoms, and its marks are the means around their 10% and 90% points. Its count includes its share of the bonds, so a formally empty shell has one too.", "Energies are from the Fermi level, and states are counted down to −12 eV, or −17 for Y 4d and B 2p. A shell may have gaps between its marks, so its centre is a mean and needn't be a level. Weight in a distant band can pull a mark far out, and the centre too.", "Densities of states are of both spins, and are converged to about 5%, except beside narrow peaks and in dips. Those at the Fermi level are averaged over about 0.1 eV, so beside a steep edge they take in its tail.", "The rest of the states lies in shells that aren't named, such as most elements' outer s, or in no orbital, as between the atoms. Most metals' empty p shells aren't projected on, so their neighbours' counts and shares take in part of that weight.", "The d shell of Y is wide enough to take in part of the neighbours' states, so its weight in the filled states and at the Fermi level can be too high.", "These states are calculated without spin–orbit coupling, which would split Ir 5d.", "The remaining notes are on the crystal's structure and ground state.", "r²SCAN puts the magnetic metals Cr, Fe and Co too low in energy beside many of their compounds, so one that has been made can seem unstable, most of all where that element is among its competing phases."], "values": {"filled_shells": {"Y 4d": {"electrons_per_atom": 2.0, "centre_eV": -3.55, "lower_mark_eV": -8.8, "upper_mark_eV": -0.8}, "Co 3d": {"electrons_per_atom": 7.8, "centre_eV": -1.74, "lower_mark_eV": -4.1, "upper_mark_eV": -0.5}, "Ir 5d": {"electrons_per_atom": 7.8, "centre_eV": -3.27, "lower_mark_eV": -5.7, "upper_mark_eV": -0.8}, "B 2p": {"electrons_per_atom": 2.6, "centre_eV": -4.05, "lower_mark_eV": -8.7, "upper_mark_eV": -1.0}}, "states_at_the_fermi_level_per_eV_per_atom": 0.38, "mean_states_per_eV_per_atom_in_ranges_from_the_fermi_level": {"−1.5 to 0 eV": 0.82, "−0.3 to 0 eV": 0.53, "0 to 0.3 eV": 0.3, "0 to 1.5 eV": 0.27}, "shares_at_the_fermi_level_percent": {"Co 3d": 39, "B 2p": 30, "Ir 5d": 13, "Y 4d": 9, "the rest": 8}, "states_at_the_fermi_level_per_eV_per_atom_of_its_element": {"Y 4d": 0.2, "Co 3d": 0.82, "Ir 5d": 0.55, "B 2p": 0.21}}, "structure": {"cell": {"a": 7.931, "b": 8.553, "c": 3.505}, "sites": [["Y", "4i", 0, 0.2222, 0], ["Co", "4g", 0.2667, 0, 0], ["Ir", "2c", 0.5, 0, 0.5], ["B", "4h", 0.1092, 0, 0.5], ["B", "8q", 0.237, 0.3534, 0.5]], "relaxed_in": "r²SCAN", "starting_structure": "a calculated one, made by putting other elements into a structure from the Materials Project or the Crystallography Open Database and relaxing it with the learned potential PET-OMat"}, "ground_state": {"method": "r²SCAN", "program": "our DFT code", "energy_above_hull_meV_per_atom": 31, "magnetic_order": "none"}, "notes_on_the_results": {"notes": ["Within 1.5 eV of the Fermi level the density of states, per eV and atom and averaged over about 0.1 eV, is highest (1.13) at −0.95 eV. It stays above half of that from −1.98 to −0.18 eV, which reaches beyond those 1.5 eV. Within 1.5 eV of the Fermi level it is lowest (0.17) at +0.75 eV."]}, "run_times": {"this_property": ["Our DFT code, r²SCAN single point with density of states (11 atoms, 360 k-points, 2,736-point k-mesh for the density of states): 20 s on 16 vCPUs (AMD EPYC)."]}}